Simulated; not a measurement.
{"formula": "Ru2MnAl", "space_group": "P4/mmm", "property": "magnetic moments under pressure", "method": {"name": "r²SCAN, from cells of slightly less and more volume with the shape and atoms relaxed, at 0 K", "program": "dft", "known_error": "In our tests of r²SCAN on three strongly magnetic metals, the net moment's fall with pressure was within 12% of the measured one in two of them, but three times too small in YFe₂, and in 29 crystals whose d ln m/d ln V was 1 or more, another meta-GGA found no magnetic order in half, and typically differed by a factor of two in the rest."}, "notes": ["The remaining notes are on the crystal's structure and ground state.", "r²SCAN can give a metal moments that are too large, or that the real one lacks, and can choose the wrong order."], "caution": "The crystal's structure or ground state is in some doubt; see the notes after the results.", "values": {"log_moment_slope_with_log_volume": 1.41, "hydrostatic_bulk_modulus_GPa": 215}, "structure": {"cell": {"a": 2.968, "c": 5.996}, "sites": [["Ru", "2g", 0, 0, 0.2478], ["Mn", "1c", 0.5, 0.5, 0], ["Al", "1d", 0.5, 0.5, 0.5]], "relaxed_in": "r²SCAN", "starting_structure": "a calculated one from the Open Quantum Materials Database"}, "ground_state": {"method": "r²SCAN", "program": "dft", "energy_above_hull_meV_per_atom": 35, "magnetic_order": "antiferromagnetic"}, "notes_on_the_results": {"notes": ["With 2% less and more volume (steps of 0.02 in ln V), and the shape and atoms relaxed, in the same magnetic order, the pressure changes by +4.51 and −4.09 GPa, which is a bulk modulus of 215 GPa. Each 1% of volume changes a by 0.34% and c by 0.33%.", "The integral of the spin density's size, which is 0.97 μB per atom, changes by −2.79% when squeezed and by +2.84% when stretched, so d ln m/d ln V is 1.41.", "The remaining notes are on the crystal's structure and ground state.", "The crystal lies 35 meV per atom above another structure of this formula, one from the Materials Project in space group Fm-3m.", "In its magnetic order, a distortion shifts atoms by up to 0.02 Å, which is averaged out in the structure that is given."]}, "run_times": {"this_property": ["r²SCAN relaxation in a fixed cell, 6 runs (16 atoms, 396 k-points, spin-polarised): from 15 s (1 step) to 1.9 min (3 steps) on 16 vCPUs, summing to 5.0 min."]}}